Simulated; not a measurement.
{"film": "amorphous La₂O₃", "guest": "Be", "method": "Plane-wave PAW DFT in our DFT code, at Γ, in fixed periodic cells with one added atom of the guest. Many starts were proposed by a learned potential, and r²SCAN found every structure here, with a cutoff of 330 eV, coarse grids and a held total spin. Energies are single points at those structures, with a free spin and the program's search for lower electronic states, in r²SCAN, r²SCAN+rVV10 and PBEsol at 570 eV, and in HSE06 and DD-PBE0 at 510 eV. (The cutoffs are smooth, and the program's warnings quote their upper ends, 10% higher.) Another method may prefer another site, spin or path than r²SCAN's. DD-PBE0 is PBE0 with 1/ε∞ of exact exchange, here 0.24. A full shell with a wide gap was tested for a magnetic state only in r²SCAN. There is no spin–orbit coupling, and no thermal or zero-point term. A cell's highest filled and lowest empty Kohn–Sham levels are given where they lie at the guest, shifted for its images, which can put them outside the gap.", "cells": "The film is modelled by 6 periodic cells, with no surface, which were chosen from 9 for a low energy and a wide gap. First the learned potential PET-MAD-S 1.6 quenched them from the melt at a median rate of about 400 K/ps, with springs to keep hot anions from pairing. r²SCAN, in an earlier build of our DFT code, then aged each by keeping whichever of over 100 local disturbances lowered it, and r²SCAN+rVV10 relaxed it to zero stress. This record uses 2 of them. Cell 2 is left out, as its film partly crystallised during the searches.", "check_against_measurements": "We found no measured energy of solution or charge level to check these against. Ten ions' bonds in silica, two silicate glasses and As₂Se₃ were a mean of 3.7% from those in X-ray absorption, and mostly too long, which missed our mark of 3%. The measured ions have compensating charges nearby, which these lack, and six are in a glass of another composition.", "known_errors": "Cells scatter by a median 0.14 eV, and in 10 trials another seed's first search moved the stablest energy by a mean of 0.15 eV (each about 6% of a typical one), and at worst by 0.65 eV. In cells four times as large, 9 energies at charge +1 moved by a mean of 0.02 eV (about 1%), 16 at +2 by 0.10 eV (2%), and 10 at higher charges by 0.25 eV (5%), and at worst by 0.53 eV. About a tenth of charged sites have a potential that is centred away from the guest, and can be further off. VASP's r²SCAN, at the same structures, differed from 21 energies of solution by a mean of 0.04 eV (1.5%). A search twice as hard found a site over 0.1 eV lower for 16 of 81 charges, and ended that much higher for 3. Real films have rarer and deeper sites, and other defects, than a few small cells do, and their density may differ.", "film_alone": {"atoms_in_a_cell": {"La": 42, "O": 63}, "density_g_per_cm3": 6.2, "r²SCAN_permittivity_at_Γ_as_a_median_of_three_cells": {"static": 26.45, "optical": 4.24}, "gap_at_Γ_eV": {"r²SCAN": 3.77, "r²SCAN+rVV10": 3.68, "PBEsol": 3.3, "HSE06": 4.79, "DD-PBE0": 5.44}}, "definitions": "An energy of solution is that of moving one atom from its own crystal (hcp Be, relaxed in each semilocal method on a dense mesh), or from the vacuum, to the lowest site found in a cell. Any electrons go to or from the middle of that method's gap. A real contact sets another Fermi level, and each eV higher adds the charge × 1 eV, so a negative energy needn't mean that the metal dissolves. A charge is the whole cell's, and needn't be the guest's oxidation state. Its images are corrected by Kumagai and Oba's scheme. Charges from 0 to +2 were tried. A learned potential relaxed over 100 starts in a cell, in its voids and its bonds, and at each charge r²SCAN relaxed the lowest few and some others. In cell 1 r²SCAN also started from low sites found there for Cu, Co and Ge. In cell 3 r²SCAN also started from low sites found there for Co and Cu. The guest replaces no atom, so a slow reaction with the film could end lower. A charge has values only if r²SCAN leaves no loose electron, hole or spin in the film in at least half of the cells, though the film's own bonds may take up or give a pair of electrons. A level under 0 or over the gap lies in a band. Two of the film's atoms count as bonded up to 0.33 Å over their covalent radii's sum, unless both are Si, Ge, B or P and they share two or more N, O or C neighbours. A bond is listed as broken or made only if their distance also changes by over 0.5 Å, and a metal's contacts with metals, Si or Ge aren't listed.", "stablest_charge_at_mid-gap": {"r²SCAN": "+2", "r²SCAN+rVV10": "+2", "PBEsol": "+2", "HSE06": "+2", "DD-PBE0": "+2"}, "its_mean_energy_of_solution_eV": {"from_its_crystal": {"r²SCAN": -3.07, "r²SCAN+rVV10": -3.19, "PBEsol": -2.9}, "from_the_free_atom": {"r²SCAN": -6.87, "r²SCAN+rVV10": -7.08, "PBEsol": -6.88, "HSE06": -7.21, "DD-PBE0": -7.21}}, "methods_agree_on": {"the_sign_from_its_crystal": true, "the_sign_from_the_free_atom": true}, "by_charge": {"+2": {"mean_from_its_crystal_eV": {"r²SCAN": -3.07, "r²SCAN+rVV10": -3.19, "PBEsol": -2.9}, "mean_from_the_free_atom_eV": {"r²SCAN": -6.87, "r²SCAN+rVV10": -7.08, "PBEsol": -6.88, "HSE06": -7.21, "DD-PBE0": -7.21}, "r²SCAN_lowest_sites": {"cell 1": {"from_its_crystal_eV": -3.08, "charge_correction_in_that_eV": 0.24, "film's_bonds_changed": {"broken": {"La–O": 9}, "made": {"La–O": 9}}, "neighbours_Å": "O 1.53, O 1.54, O 1.54", "guest's_Bader_charge_e": 1.73, "cell's_moment_μB": 0, "atoms_within_3.6_Å_of_the_guest_xyz": "O 1.41 -0.26 -0.52; O -0.99 -1.17 -0.17; O -0.39 1.28 0.78; La -1.84 -0.31 2.14; O -1.36 1.06 -2.33; La 0.02 -0.91 -2.75; O 0.28 -1.29 2.63; La 2.29 -0.31 2.03; La 2.33 1.92 -0.81; La 0.26 -3.19 0.82; La -2.40 2.26 -0.60"}, "cell 3": {"from_its_crystal_eV": -3.06, "charge_correction_in_that_eV": 0.24, "film's_bonds_changed": {"broken": {"La–O": 2}, "made": {"La–O": 3}}, "neighbours_Å": "O 1.55, O 1.57, O 1.57", "guest's_Bader_charge_e": 1.74, "cell's_moment_μB": 0, "atoms_within_3.6_Å_of_the_guest_xyz": "O 0.11 0.80 1.32; O -1.01 0.52 -1.08; O 0.74 -1.37 -0.22; La 0.22 -1.08 -2.70; La 1.95 -0.89 2.12; La -2.89 -1.10 -0.16; O -1.71 -1.97 1.81; La -1.99 2.51 0.24; O 2.15 0.51 -2.35; La -1.67 -0.05 3.14"}}}}, "charges_with_no_value": {"0": "In r²SCAN an electron lies in the film, away from the guest, in most or all of the cells.", "+1": "In r²SCAN an electron lies in the film, away from the guest, in most or all of the cells."}, "run_times": ["the guest's starting places, by geometry alone, 2 runs: 9 to 11 s each on 4 vCPUs (AMD EPYC 9755).", "relaxations with a learned potential, and not DFT, 12 runs (106 atoms): 3 to 15 s each on one shared H100.", "relaxations at each charge, in r²SCAN at the searches' cutoff, in our DFT code, 2 runs (106 atoms): 66 to 84 s each on one H100.", "relaxations at each charge, in r²SCAN at the searches' cutoff, in our DFT code, 3 runs (106 atoms): 2 to 594 s each on 4 vCPUs (AMD EPYC, AMD EPYC 9755).", "single points in r²SCAN, then r²SCAN+rVV10, then PBEsol, with the search for lower states, in our DFT code, 4 runs (105 to 106 atoms): 85 to 258 s each on 8 vCPUs (AMD EPYC, AMD EPYC 9755).", "single points in HSE06, then DD-PBE0, with the search for lower states, in our DFT code, 2 runs (105 atoms): 14 to 15 s each on one H200.", "relaxations of the film with the guest taken out, in r²SCAN at the searches' cutoff, in our DFT code, 2 runs (105 atoms): 352 to 412 s each on 4 vCPUs (AMD EPYC 9755).", "single points in r²SCAN, with the search for lower states, in our DFT code (105 atoms): 128 s on 8 vCPUs (AMD EPYC 9755).", "single points in HSE06, then DD-PBE0, with the search for lower states, in our DFT code, 2 runs (106 atoms): 16 to 17 s each on one H100.", "the free atom in r²SCAN, in our DFT code (1 atoms): 161 s on 8 vCPUs (AMD EPYC).", "the free atom in r²SCAN+rVV10, in our DFT code (1 atoms): 165 s on 8 vCPUs (AMD EPYC).", "the free atom in PBEsol, in our DFT code (1 atoms): 28 s on 8 vCPUs (AMD EPYC).", "the free atom in HSE06, in our DFT code (1 atoms): 61 s on 8 vCPUs (AMD EPYC).", "the free atom in DD-PBE0, in our DFT code (1 atoms): 58 s on 8 vCPUs (AMD EPYC).", "the guest's own crystal, relaxed in r²SCAN, in our DFT code (2 atoms): 19 s on 8 vCPUs (AMD EPYC).", "the guest's own crystal, relaxed in r²SCAN+rVV10, in our DFT code (2 atoms): 23 s on 8 vCPUs (AMD EPYC).", "the guest's own crystal, relaxed in PBEsol, in our DFT code (2 atoms): 16 s on 8 vCPUs (AMD EPYC)."]}